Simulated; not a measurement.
{"formula": "Sr2CdSnCl8", "space_group": "P2/m", "property": "orbital make-up of the electronic states", "method": {"name": "r²SCAN+rVV10, with Löwdin's projections of the states", "program": "our DFT code", "known_error": "In our tests on 61 crystals, our DFT code and VASP agreed within 0.05 eV on a centre and 1 point on a share nine times in ten, but another choice of orbitals often changes a share by 10 to 60% of itself, and typically moves a centre by 0.1 eV, or by 0.3 for an early metal's d and 0.7 for a metal's p."}, "notes": ["Our DFT code projects the states on free atoms' orbitals, made orthogonal by Löwdin's method, and our own script averages over energy, so counts and shares are approximate.", "A shell's centre is the mean energy of the middle 80% of its filled states, over all its element's atoms, and its marks are the means around their 10% and 90% points. Its count includes its share of the bonds, so a formally empty shell has one too.", "In our tests against measurement (in arXiv:1505.05245 and arXiv:2007.11150), r²SCAN put the d states of Zn and Cd 1.6 to 3.2 eV too high.", "Energies are from the valence-band top, and states are counted down to −17 eV. A shell may have gaps between its marks, so its centre is a mean and needn't be a level. Weight in a distant band can pull a mark far out, and the centre too.", "The shares of the highest filled and the lowest empty state are means over any states that are degenerate with them. Those within 0.3 eV can differ, since a flatter band nearby can outweigh that state.", "The rest of the states lies in shells that aren't named, such as most elements' outer s, or in no orbital, as between the atoms. Most metals' empty p shells aren't projected on, so their neighbours' counts and shares take in part of that weight.", "The empty d shell of Sr is projected on for the shares, and not for the counts.", "The d shell of Sr is wide enough to take in part of the neighbours' states, so its weight in the filled states can be too high.", "These states are calculated without spin–orbit coupling, which would split Sn 5p.", "The remaining notes are on the crystal's structure and ground state.", "The gap of a halide in r²SCAN+rVV10 is typically 25 to 35% too narrow, by our tests."], "structure": {"cell": {"a": 6.34, "b": 8.587, "c": 6.481, "beta": 90.55}, "sites": [["Sr", "2i", 0, 0.2434, 0], ["Cd", "1g", 0.5, 0, 0.5], ["Sn", "1h", 0.5, 0.5, 0.5], ["Cl", "2m", 0.2616, 0, 0.165], ["Cl", "2n", 0.2497, 0.5, 0.1426], ["Cl", "4o", 0.2678, 0.2336, 0.641]], "relaxed_in": "r²SCAN+rVV10", "starting_structure": "a calculated one from the Alexandria database"}, "values": {"filled_shells": {"Cd 4d": {"electrons_per_atom": 10.0, "centre_eV": -7.53, "lower_mark_eV": -7.6, "upper_mark_eV": -7.1}, "Sn 5s": {"electrons_per_atom": 2.0, "centre_eV": -4.37, "lower_mark_eV": -7.0, "upper_mark_eV": -0.2}, "Sn 5p": {"electrons_per_atom": 1.3, "centre_eV": null, "lower_mark_eV": null, "upper_mark_eV": -2.6}, "Cl 3p": {"electrons_per_atom": 5.7, "centre_eV": -2.37, "lower_mark_eV": -3.7, "upper_mark_eV": -1.5}}, "shares_within_0.3_eV_of_the_valence_band_top_percent": {"Cl 3p": 63, "Sn 5s": 32, "Sr 4d": 2, "the rest": 3}, "shares_within_0.3_eV_of_the_conduction_band_bottom_percent": {"Sn 5p": 64, "Cl 3p": 12, "Sr 4d": 4, "the rest": 20}, "shares_of_the_highest_filled_state_percent": {"Cl 3p": 66, "Sn 5s": 32, "Sr 4d": 1, "the rest": 2}, "shares_of_the_lowest_empty_state_percent": {"Sn 5p": 70, "Cl 3p": 11, "Sr 4d": 2, "the rest": 16}}, "ground_state": {"method": "r²SCAN+rVV10", "program": "our DFT code", "energy_above_hull_meV_per_atom": 75, "magnetic_order": "none"}, "notes_on_the_results": {"notes": ["Part of Sn 5p lies far down, among the s bands, which pull its lower mark down to −14.6 eV, and can pull its centre too, which comes out at −5.02 eV, so neither is given as a value."]}, "run_times": {"this_property": ["Our DFT code, r²SCAN+rVV10 single point with density of states, 2 runs (12 atoms, 48 k-points, 567-point k-mesh for the density of states): 35 to 46 s each on 16 vCPUs (Intel Xeon).", "Of these, the runs added for the analysis of the shells (methods run: r²SCAN+rVV10) used 9.3 vCPU-minutes.", "Of these, the runs added for the analysis of the band edges (methods run: r²SCAN+rVV10) used 12 vCPU-minutes.", "A calculation may also rest on runs that weren't added for it."]}}